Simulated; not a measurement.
{"formula": "Zn2In3Ga4", "space_group": "P-1", "property": "electric field gradients and quadrupole couplings", "method": {"name": "r²SCAN", "program": "dft", "known_error": "In our tests on 74 crystals, 83 quadrupole couplings of various elements lay typically 10% from the measured ones, and within 25% four times in five, though small ones can be far off."}, "notes": ["The gradients are for atoms at rest. Vzz is the tensor's principal value of largest size. A coupling is the size of eQVzz/h, for the isotope's tabulated quadrupole moment Q (Stone, IAEA, INDC(NDS)-0833, 2021). A site's number counts its element's sites in the structure's order.", "Spin–orbit coupling is left out, which can move the gradients at and beside In. In our tests it moved some heavy elements' by next to nothing, and Bi's in Bi₂Se₃ by over half.", "At Zn, In1 and In2, a coarser mesh of k-points may change the gradient by up to a quarter, or by 0.04 × 10²¹ V/m² where it is small.", "The remaining notes are on the crystal's structure and ground state.", "The crystal's structure is within 0.1 Å of space group C2/m."], "caution": "The crystal's structure or ground state is in some doubt; see the notes after the results.", "values": {"sites": {"Zn": {"Vzz_1e21_V_per_m2": 5.89, "asymmetry": 0.55, "isotope": "67Zn", "quadrupole_coupling_size_MHz": 17.4, "highest_NQR_line_MHz": 4.95}, "In1": {"Vzz_1e21_V_per_m2": -13.1, "asymmetry": 0.05, "isotope": "115In", "quadrupole_coupling_size_MHz": 244, "highest_NQR_line_MHz": 40.7}, "In2": {"Vzz_1e21_V_per_m2": -4.62, "asymmetry": 0.54, "isotope": "115In", "quadrupole_coupling_size_MHz": 86.2, "highest_NQR_line_MHz": 14.0}, "Ga1": {"Vzz_1e21_V_per_m2": 4.53, "asymmetry": 0.29, "Vzz_axis": "at 75° to its shortest bond (to Zn)", "isotope": "69Ga", "quadrupole_coupling_size_MHz": 18.7, "highest_NQR_line_MHz": 9.5}, "Ga2": {"Vzz_1e21_V_per_m2": 2.45, "asymmetry": 0.2, "Vzz_axis": "at 67° to its shortest bond (to Zn)", "isotope": "69Ga", "quadrupole_coupling_size_MHz": 10.1, "highest_NQR_line_MHz": 5.09}}}, "structure": {"cell": {"a": 4.228, "b": 6.364, "c": 8.068, "alpha": 108.36, "beta": 90.18, "gamma": 109.38}, "sites": [["Zn", "2i", 0.3422, 0.6857, 0.2372], ["In", "1a", 0, 0, 0], ["In", "2i", 0.3614, 0.7222, 0.6012], ["Ga", "2i", 0.038, 0.0753, 0.6685], ["Ga", "2i", 0.2798, 0.5581, 0.8954]], "relaxed_in": "r²SCAN", "starting_structure": "a calculated one from the Alexandria database"}, "ground_state": {"method": "r²SCAN", "program": "dft", "energy_above_hull_meV_per_atom": 85, "magnetic_order": "none"}, "notes_on_the_results": {"notes": ["By Löwdin's projections, Ga1's p orbital along the axis of Vzz holds 0.70 electrons, and the two across it 0.83 each on average; Ga2's p orbital along the axis of Vzz holds 0.69 electrons, and the two across it 0.80 each on average. These counts move charge from anions to cations, so they compare only between sites with like neighbours, and to about 0.03 electron. In our tests an imbalance of under 0.2 electron followed the gradient poorly.", "The remaining notes are on the crystal's structure and ground state.", "The crystal's relaxation moved far from the starting structure."]}, "run_times": {"this_property": ["r²SCAN single point with electric field gradients, 2 runs (9 atoms): 45 s (1,050 k-points) and 2.1 min (2,223 k-points) on 16 vCPUs (Intel Xeon).", "r²SCAN single point (9 atoms, 480 k-points): 41 s on 16 vCPUs (Intel Xeon).", "Together these used 57 vCPU-minutes."]}}